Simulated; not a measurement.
{"property": "capture of carriers at a defect's level", "host": "β-Si₃N₄", "formula": "Si3N4", "space_group": "P6_3/m", "defect": "C on a site of N next to Ge on a site of Si", "symbol": "C_N–Ge_Si", "level": "(0/-1)", "lies_on": "site 1 of N's 2 kinds (3 Si at a mean 1.73 Å in the crystal)", "method": "Every value is calculated by DFT, and not measured, in our plane-wave PAW DFT code. Each is under its method's name: the screened hybrid HSE06; DD-r²SCAN, which is r²SCAN with a share of 1/ε∞ = 0.248 of unscreened exact exchange; the middle-range hybrid HISS; or plain r²SCAN, whose gap is too narrow. The cell has 168 sites, on r²SCAN's lattice, with one mean-value k-point and smooth cutoffs centred on 480 eV (HSE06 and HISS) and 510 eV (DD-r²SCAN and r²SCAN). Each charge's start came from a search of many sites, shapes and spins in r²SCAN and HSE06, on an earlier build. HSE06 relaxed those starts. To find two states that a downhill path joins, one charge's structure is then given the other charge and relaxed. Each method relaxed both states at those spins, and followed each along the line through the minima, with closed shells kept unpolarised. Lower electronic states were searched for at both minima's structures, and not at the other points. The points take a looser SCF tolerance than the default, which moved a test's energy by under 0.2 meV. Where the carrier leaves its orbital on the defect, the difference of the two curves is extended as a straight line. Levels have Kumagai and Oba's correction (Phys. Rev. B 89, 195205), and count from that method's own band edges. The ions beyond the cell are added, as a second vibration that a point charge displaces, to the relaxation energies, Huang–Rhys factors, light, barriers and cross-sections. Cross-sections follow Alkauskas, Yan and Van de Walle (Phys. Rev. B 90, 075202), on each method's anharmonic curves. All take HSE06's electron–phonon coupling with the bands within 26 meV of the edge, uncorrected for the cell's charge, and a point charge's Sommerfeld factor at HSE06's harmonic mean mass. That analysis is by our own code. There is no spin–orbit coupling, dispersion term, vibrational entropy or narrowing of the gap by vibrations.", "lab_check": {"result": "This kind missed most of the marks that were set before it was compared with measurements. Only its levels passed. The figures are HSE06's, mostly for Si, Ge and GaN, and no gate oxide or silicon nitride was checked.", "levels": "Passed in HSE06 and DD-r²SCAN, and missed in the other two. 55 of 57 were found, and missed by 0.13 eV on average (10% of the gap), and by up to 0.67. DD-r²SCAN's missed by 0.13, HISS's by 0.18 and r²SCAN's by 0.28. Differences within a host missed by 0.14 eV, which is 90% of their mean size, though those over 0.2 eV had the right sign in 93% of pairs. The only three in oxides (Ga₂O₃ and ZnO) were all about 0.4 eV too shallow (34 to 71% of their depth). HSE06's gaps of GaN and AlN are 8% too narrow, and the other hybrids' 5 to 16% too wide. Oxides' gaps may be further off.", "relaxation_energies": "Missed. 20 were too large by 0.17 eV on average (53% of the measured mean), as an offset and not a factor, and the other hybrids' were larger still. In GaN about 0.07 eV of that comes from how the measured ones are defined. Changes within a host were good to 28%, and those over 0.1 eV had the right sign in 96% of pairs. Ten phonon energies were 37% too low, largely as they leave out the ions beyond the cell.", "light": "Missed. All 16 energies were too low, by 0.45 eV on average (17%; DD-r²SCAN's missed by 12% and HISS's by 11%) and by up to 1.3 in ZnO, though changes over 0.2 eV within a host all had the right sign. Ten widths in GaN were within 11% on average, but their order was unreliable.", "cross_sections": "Missed badly. 30 of 44 got a value. The 16 that release under three times their relaxation energy were off by a median factor of 10, and by up to 10⁵. The other 14 were off by a median factor of about 6,000, and by up to 10¹⁰ or more, nearly all too low, as were all 7 at attractive centres.", "barriers": "Missed. The cross-sections' own had a value for only 11, which missed by 0.02 eV on average, or as much as their size. Of the 16 classical barriers on the curves, 8 were under 0.1 eV, and the rest were 0.12 to 2.3 eV. So a high barrier or a small cross-section here doesn't show that the real capture is slow."}, "known_error": "A random sample, of 69 levels of 25 defects, was repeated in HSE06 in a cell about twice as large, at one k-point. In gaps over 2 eV the levels moved by 0.3% of the gap on average, the relaxation energies by 1.5% of their mean and the barriers by 5% of theirs. In narrower gaps those were 1.3%, 7% and 27%, the last mostly in a few cases. Cross-sections typically moved under twofold, but at worst by over 10⁵ (in Ge). By the later, fuller set of those repeats, about one in nine distances between the minima, and one in seven Huang–Rhys factors, moved by 10% or more. Searching 26 crossings in all coordinates changed their barriers by about 20% of their mean, and lowered 5 by over 0.1 eV. In a small cell, VASP's HSE06 repeated 172 sums of the two relaxation energies to 0.3% of their mean in the wider gaps, and to 0.5% in the narrower. In one more it ended in another electronic state, and was 55% higher. A barrier that rests on an extended curve is rough. Searching 61 defects again, with three times the random moves, found a lower state at 7 of their 183 stable charges (4%).", "definitions": "Q is the mass-weighted distance along the straight line from the higher charge's minimum (x = 0) to the lower's (x = 1). A charge's relaxation energy is its energy at the other's structure above its own minimum. Its phonon energy is from the cell's curvature along Q about that minimum, and its Huang–Rhys factor counts the phonons in its relaxation. A barrier on the curves is the least classical energy at which the two states meet, with the carrier at its band's edge. Tunnelling or a crossing off the line can make a real activation energy far lower, and a repulsive centre's field adds to it. Marcus's is (released − λ)²/4λ, for the mean relaxation energy λ, where the two are within twofold. A capture is inverted if it releases more than the final charge's relaxation energy. Light's energies are vertical ones, between the level and that band's edge. They're given where they lie in the gap and both charges keep the carrier on the defect, and don't show that it glows. A width is at half height, for a Gaussian. It takes one vibration along the line for all those in the cell, and so is narrower than they would give wherever soft and stiff ones both take part. A cross-section is for direct capture by many phonons alone, into one final structure, and is the coefficient over √(3kT/m), with the density-of-states mass. It leaves out capture through excited or hydrogen-like states, other vibrations, Auger capture and light, so a real one can be far larger. The carrier is taken to be in its band, though many oxides trap holes by themselves. A host's atom between the sites, with an empty site beside it, has sometimes just swung aside by about 1 Å, with its bonds whole. A small v is a vacancy.", "notes_with_values_in_HSE06_unless_they_name_another_method": ["Some of these results are doubtful; see the notes after them."], "band_gap_eV": {"HSE06": 5.77, "DD-r²SCAN": 6.95, "HISS": 6.62, "r²SCAN": 4.99}, "level_above_valence_band_eV": {"HSE06": 2.46, "DD-r²SCAN": 3.12, "HISS": 3.06, "r²SCAN": 1.92}, "distance_between_the_minima_u½Å": {"HSE06": 1.07, "DD-r²SCAN": 1.08, "HISS": 1.07, "r²SCAN": 1.06}, "longest_move_of_an_atom_Å": {"HSE06": 0.1, "DD-r²SCAN": 0.1, "HISS": 0.1, "r²SCAN": 0.1}, "part_of_each_relaxation_energy_from_ions_beyond_the_cell_eV": 0.21, "states": [{"charge": 0, "net_spin_μB": 1, "structure_in_HSE06": "One Ge lies on a 4-fold site of Si, with 3 N at 1.82 to 1.83 Å and 1 C at 1.86 Å. One C lies on a 3-fold site of N, with 2 Si at 1.80 Å and 1 Ge at 1.86 Å. Those two atoms are 1.86 Å apart.", "relaxation_energy_eV": {"HSE06": 0.8, "DD-r²SCAN": 0.84, "HISS": 0.86, "r²SCAN": 0.76}, "phonon_energy_meV": {"HSE06": 65, "DD-r²SCAN": 67, "HISS": 68, "r²SCAN": 64}, "Huang_Rhys_factor": {"HSE06": 11.0, "DD-r²SCAN": 11.0, "HISS": 11.0, "r²SCAN": 10.0}}, {"charge": -1, "net_spin_μB": 0, "structure_in_HSE06": "One Ge lies on a 4-fold site of Si, with 1 C at 1.80 Å and 3 N at 1.85 Å. One C lies on a 3-fold site of N, with 2 Si at 1.73 Å and 1 Ge at 1.80 Å. Those two atoms are 1.80 Å apart.", "relaxation_energy_eV": {"HSE06": 0.83, "DD-r²SCAN": 0.87, "HISS": 0.89, "r²SCAN": 0.81}, "phonon_energy_meV": {"HSE06": 69, "DD-r²SCAN": 71, "HISS": 72, "r²SCAN": 69}, "Huang_Rhys_factor": {"HSE06": 11.0, "DD-r²SCAN": 11.0, "HISS": 11.0, "r²SCAN": 10.0}}], "electron_capture": {"reaction": "C_N–Ge_Si(0) + e⁻ → C_N–Ge_Si(-1)", "centre": "neutral", "energy_released_eV": {"HSE06": 3.31, "DD-r²SCAN": 3.83, "HISS": 3.57, "r²SCAN": 3.07}, "barrier_on_the_curves_eV": {"DD-r²SCAN": "over 2.5"}, "Marcus's_barrier_eV": {"HSE06": 1.91, "DD-r²SCAN": "over 2.5", "HISS": 2.08, "r²SCAN": 1.67}, "emitted_light_eV": {"HSE06": 2.48, "DD-r²SCAN": 2.96, "HISS": 2.68, "r²SCAN": 2.27}, "its_width_at_0_K_eV": {"HSE06": 0.62, "DD-r²SCAN": 0.63, "HISS": 0.64, "r²SCAN": 0.61}, "absorbed_light_that_frees_the_carrier_eV": {"HSE06": 4.11, "DD-r²SCAN": 4.67, "HISS": 4.43, "r²SCAN": 3.84}, "doubts_on_the_cross_section": "In HSE06 the capture releases over three times its relaxation energy, where one vibration gives far too little, and other routes usually take over. The coupling along the line is very weak, as it is where symmetry forbids it, so other vibrations, or a band just past the edge, may carry the capture.", "direct_multiphonon_cross_section_at_300_K_cm²": {"HSE06": "under 1e-24", "DD-r²SCAN": "under 1e-24", "HISS": "under 1e-24", "r²SCAN": "under 1e-24"}, "in_HSE06": {"coupling_eV_per_u½Å": 0.0003, "coupling_taken_at": "C_N–Ge_Si(-1)", "Sommerfeld_factor_at_300_K": 1.0}}, "hole_capture": {"reaction": "C_N–Ge_Si(-1) + h⁺ → C_N–Ge_Si(0)", "centre": "attractive", "energy_released_eV": {"HSE06": 2.46, "DD-r²SCAN": 3.12, "HISS": 3.06, "r²SCAN": 1.92}, "barrier_rests_on_an_extended_curve_in": "HSE06 and r²SCAN", "Marcus's_barrier_eV": {"HSE06": 0.83, "DD-r²SCAN": 1.5, "HISS": 1.36, "r²SCAN": 0.41}, "emitted_light_eV": {"HSE06": 1.66, "DD-r²SCAN": 2.28, "HISS": 2.19, "r²SCAN": 1.15}, "its_width_at_0_K_eV": {"HSE06": 0.6, "DD-r²SCAN": 0.62, "HISS": 0.63, "r²SCAN": 0.58}, "absorbed_light_that_frees_the_carrier_eV": {"HSE06": 3.29, "DD-r²SCAN": 3.99, "HISS": 3.94, "r²SCAN": 2.72}, "doubts_on_the_cross_section": "In HSE06 the capture releases over three times its relaxation energy, where one vibration gives far too little, and other routes usually take over. An attractive centre often captures much faster through its hydrogen-like states.", "direct_multiphonon_cross_section_at_300_K_cm²": {"HSE06": 4e-19, "DD-r²SCAN": 2.2e-22, "HISS": 1.1e-21, "r²SCAN": 8e-17}, "its_range_among_the_hybrids_in_decades": 3.3, "in_HSE06": {"coupling_eV_per_u½Å": 0.036, "coupling_taken_at": "C_N–Ge_Si(0)", "Sommerfeld_factor_at_300_K": 21.0, "coefficient_at_300_K_cm³_per_s": 4.6e-12, "cross_section_cm²": {"150 K": 5e-19, "450 K": 6.4e-19}, "its_activation_energy_near_300_K_eV": 0.01}}, "agreement_between_methods": {"the_level_lies": {"in the gap's lower half": "HSE06, DD-r²SCAN, HISS and r²SCAN"}, "the_lower_barrier_on_the_curves_is": {"the hole's": "HSE06, DD-r²SCAN, HISS and r²SCAN"}, "the_electron's_capture_is": {"inverted": "HSE06, DD-r²SCAN, HISS and r²SCAN"}, "the_hole's_capture_is": {"inverted": "HSE06, DD-r²SCAN, HISS and r²SCAN"}, "range_of_λ_among_the_hybrids_as_percent_of_its_mean": 7}, "atoms_in_HSE06": {"orbital_that_takes_the_carrier": "By Löwdin's projections at x = 0.5 and one k-point, which can make like atoms differ, it has 66% on C1 (mostly p), 5% on N4 (mostly p) and 5% on N5 (mostly p), and 1% on the half of the atoms that is furthest from the defect.", "bonds_and_near_distances_that_change_most_Å_from_0_to_-1": ["Si2–C1 1.804 → 1.729", "Si1–C1 1.802 → 1.728", "Ge1–C1 1.865 → 1.798", "Si2–N6 1.733 → 1.759", "Si2–N7 1.733 → 1.759", "N1–Ge1 1.824 → 1.850"], "columns": "atom | place at x = 0, in Å from the defect's middle | move to x = 1, in Å | moments at x = 0 and 1, in μB | Bader charges likewise", "nearest_atoms": ["Ge1 | -0.74 0.56 0.00 | 0.06 -0.04 0.00 | 0.05 0.00 | 2.12 2.08", "C1 | 0.74 -0.56 0.00 | 0.01 0.00 0.00 | 0.58 0.00 | -1.96 -2.48", "Si1 | 2.37 0.21 0.00 | -0.06 -0.04 0.00 | 0.06 0.00 | 3.14 3.13", "Si2 | 0.48 -2.35 0.00 | 0.00 0.07 0.00 | 0.06 0.00 | 3.14 3.13", "N1 | -0.78 1.55 1.53 | -0.01 0.00 0.01 | 0.01 0.00 | -2.17 -2.19", "N2 | -0.78 1.55 -1.53 | -0.01 0.00 0.00 | 0.01 0.00 | -2.17 -2.19", "N3 | -2.22 -0.51 0.00 | 0.00 0.01 0.00 | 0.00 0.00 | -2.19 -2.21", "N4 | 0.67 -0.51 2.84 | 0.00 0.00 0.10 | 0.06 0.00 | -2.36 -2.39", "N5 | 0.67 -0.51 -2.84 | 0.00 0.00 -0.10 | 0.06 0.00 | -2.36 -2.39", "N6 | -0.35 -2.79 -1.46 | 0.00 -0.01 0.00 | 0.01 0.00 | -2.39 -2.40", "N7 | -0.35 -2.79 1.46 | 0.00 -0.01 0.00 | 0.01 0.00 | -2.39 -2.40"]}, "curves_in_HSE06": {"columns": "x | Q in u½Å | the cell's energy in eV above its own minimum, of C_N–Ge_Si(0) | of C_N–Ge_Si(-1). Brackets mark a point that the curve leaves out, as one charge's electrons are changing their state there or before it, and a dash one that wasn't obtained.", "points": ["-2.19 | -2.34 | 2.590 | 5.747", "-1.59 | -1.70 | 1.392 | 3.907", "-1.03 | -1.10 | 0.594 | 2.461", "-0.49 | -0.52 | 0.137 | 1.358", "0.00 | 0.00 | 0.000 | 0.625", "0.25 | 0.27 | 0.036 | 0.355", "0.50 | 0.54 | 0.146 | 0.160", "0.75 | 0.80 | 0.331 | 0.040", "1.00 | 1.07 | 0.592 | 0.000", "1.47 | 1.57 | 1.286 | 0.145", "1.95 | 2.08 | 2.277 | 0.608", "2.43 | 2.60 | (3.509) | 1.409", "2.92 | 3.13 | (4.847) | 2.611"]}, "host_crystal": {"primitive_cell_Å": ["0.0000 0.0000 -2.9061", "3.8027 -6.5865 0.0000", "-7.6055 0.0000 0.0000"], "supercell_matrix": [[0, 2, 1], [0, 1, -1], [-4, -1, 0]], "nearest_image_Å": 13.2, "means_over_directions_in_r²SCAN": {"optical_permittivity": 4.02, "static_permittivity": 7.75, "mean_longitudinal_optical_phonon_meV": 130}, "masses_of_one_band_and_valley_in_HSE06": {"electron": {"density_of_states": 0.71, "harmonic_mean": 0.47}, "hole": {"density_of_states": 1.0, "harmonic_mean": 0.96}}}, "notes_on_the_results": {"notes_with_values_in_HSE06_unless_they_name_another_method": ["This C_N–Ge_Si(-1) lies 0.41 eV above the lowest that was found at that charge, which lies on site 2 of N's 2 kinds (3 Si at a mean 1.74 Å in the crystal). The level between the two charges' lowest states, which needs a change of site, is at 2.04 eV from the valence band's edge."]}, "run_times": ["HSE06 relaxation and search for lower electronic states in our DFT code, 4 runs (168 atoms): 17 to 24 s each on one H100.", "HSE06 in our DFT code: both charges' relaxations, the points of both curves, and the searches for lower electronic states (168 atoms): 153 s on one H100.", "HSE06 relaxation of the perfect supercell, and band edges in the primitive cell, in our DFT code (168 atoms): 27 s on one H200.", "HSE06 electron–phonon couplings with the band edges in our DFT code (168 atoms): 92 s on one H100.", "DD-r²SCAN in our DFT code: both charges' relaxations, the points of both curves, and the searches for lower electronic states (168 atoms): 190 s on one H100.", "DD-r²SCAN relaxation of the perfect supercell, and band edges in the primitive cell, in our DFT code (168 atoms): 17 s on one H200.", "HISS in our DFT code: both charges' relaxations, the points of both curves, and the searches for lower electronic states (168 atoms): 175 s on one H100.", "HISS relaxation of the perfect supercell, and band edges in the primitive cell, in our DFT code (168 atoms): 37 s on one H200.", "r²SCAN in our DFT code: both charges' relaxations, the points of both curves, and the searches for lower electronic states (168 atoms): 505 s on 32 vCPUs (AMD EPYC 9755).", "r²SCAN relaxation of the perfect supercell, and band edges in the primitive cell, in our DFT code (168 atoms): 12 s on 32 vCPUs (AMD EPYC)."]}